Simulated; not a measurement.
{"material": "amorphous Tb₀.₇Zr₀.₃O₁.₆₅ on GaAs", "family": "amorphous insulators on silicon, germanium and other cubic channels", "design": {"channel": "GaAs", "host": "Tb", "guest": "Zr", "share": 0.3, "nitrogen": 0}, "what": "one periodic stack of amorphous Tb₀.₇Zr₀.₃O₁.₆₅ and GaAs(001), with two interfaces", "formula": "Ga48Tb32Zr14As40O88", "method": "A stack is periodic, with two abrupt interfaces on GaAs(001), and has no native oxide, interlayer, hydrogen or fixed charge. Both of the channel's faces end in Ga. The insulator has just enough extra anions to take the electrons of the faces' cut bonds. The insulator was melted and quenched between the faces by the learned potential PET-MAD, with every mass set to 25 u, under restraints that keep the channel whole, its back bonds free of anions, the anions apart and the film unpolarised. Then r²SCAN relaxed it for up to about eight steps at one k-point, with the channel's inner planes held, and lined up the two sides by the potentials at their atoms. The insulator's edges are medians over 6 cells of the glass alone, which PET-MAD quenched and r²SCAN relaxed. They are from PBE0 with 1/ε∞ of exact exchange, in one snapshot of PET-MAD's zero-point and 300 K vibrations. The channel's edges are HSE06's at r²SCAN's lattice, with the valence edge raised as spin–orbit coupling raises r²SCAN's. The code is our DFT code, but for the channel's lattice and spin–orbit shift and the glass's ε∞, which are VASP's.", "check_against_measurements": {"summary": "This method failed its check, against internal photoemission from one group on 12 channels and photoemission from seven groups on silicon. Between channels, a change in the insulator's conduction edge over the channel's valence edge was 0.68 eV off (root mean square), where 0.5 was allowed and predicting no change gives 0.70. A change of insulator was 0.69 eV off for electrons, against 0.64, and 0.87 for holes, against 0.92. Without silica, both were about twice as far off as predicting no change. Against internal photoemission, the conduction edges of insulators other than silica lay 0.5 eV too low on silicon, on average, and 0.5 eV too high on germanium. Barriers for holes were 0.7 eV too high on average, and Al₂O₃'s and HfO₂'s on silicon 0.9 to 2.3 eV too high. Nine of the alloy channels weren't compared, SiGe among them. The channel's gap, which the barrier for electrons subtracts, is unchecked, as are the density, the permittivity and the bonds.", "properties": {}}, "known_limit": "Where our DFT code holds a lanthanide's 4f shell in the core, it uses pslibrary's PAW files with an added f projector. That projector was set by agreement with VASP, so a repeat in VASP isn't wholly independent.", "caveats": ["The potential feels no long-range field, and it sets where the ions near the interface end up, and so the interface's dipole. Melting eight pairs again in r²SCAN moved their mean barriers by up to 0.7 eV, and the standard errors leave that out.", "A stack has a gap if r²SCAN gives it over 0.3 eV at its one k-point. The others are averaged in, and the mean is unsound if they are the majority.", "The learned potential treated Tb as Y. DFT has Tb with its 4f shell in the core, so the edges leave out any 4f levels.", "By our own rule, a cell is partly crystallised if its cations' strongest Bragg peak is over half a perfect crystal's. Glassy ones have 0.15 to 0.4 of it, and some lie between.", "The hybrid's gaps of these glasses can miss those of real films by about 2 eV either way. Silica's is 9.9 eV against a measured 8.9 (Afanas'ev and Stesmans, 2000)."], "this_stack": {"electron_barrier_ev": 1.661, "hole_barrier_ev": 2.817, "r2scan_gap_at_one_k_point_ev": 1.709}, "mean_of_all_stacks": {"electron_barrier_ev": 1.912, "hole_barrier_ev": 2.565, "percent_with_a_gap": 100.0}, "partly_crystallised": false, "strongest_bragg_peak_of_the_cations": 0.283, "mean_atom_of_the_channel_faces": {"bonds_to_insulator_anions": 2.0, "bonds_to_insulator_cations": 0.0, "bonds_along_the_face": 0.0, "share_with_under_four_bonds": 0.0}, "largest_force_left_ev_angstrom": 0.079, "quench_ps": 13.8, "structure_from_learned_potential": {"lattice_angstrom": [[11.336, 0.0, 0.0], [0.0, 11.336, 0.0], [0.0, 0.0, 31.358]], "sites_fractional": [["Ga", 0.9737, 0.9689, 0.4615], ["Ga", 0.2759, 0.2641, 0.4533], ["Ga", 0.0041, 0.4636, 0.4592], ["Ga", 0.2776, 0.7814, 0.4642], ["Ga", 0.4805, 0.9907, 0.4538], ["Ga", 0.7572, 0.2883, 0.451], ["Ga", 0.4741, 0.4967, 0.4457], ["Ga", 0.7785, 0.7393, 0.4546], ["As", 0.1306, 0.3653, 0.4087], ["As", 0.3788, 0.1253, 0.4058], ["As", 0.1293, 0.8802, 0.4148], ["As", 0.3611, 0.6396, 0.407], ["As", 0.6243, 0.3909, 0.403], ["As", 0.8674, 0.1223, 0.4148], ["As", 0.6293, 0.8678, 0.4131], ["As", 0.8971, 0.6154, 0.4092], ["Ga", 0.9966, 0.2425, 0.3645], ["Ga", 0.2475, 0.0016, 0.3629], ["Ga", 0.0079, 0.7523, 0.3642], ["Ga", 0.247, 0.502, 0.3623], ["Ga", 0.504, 0.2522, 0.3608], ["Ga", 0.7473, 0.9984, 0.365], ["Ga", 0.5023, 0.752, 0.3633], ["Ga", 0.7586, 0.5093, 0.3609], ["As", 0.125, 0.125, 0.3163], ["As", 0.375, 0.375, 0.3163], ["As", 0.125, 0.625, 0.3163], ["As", 0.375, 0.875, 0.3163], ["As", 0.625, 0.125, 0.3163], ["As", 0.875, 0.375, 0.3163], ["As", 0.625, 0.625, 0.3163], ["As", 0.875, 0.875, 0.3163], ["Ga", 0.0, 0.0, 0.2711], ["Ga", 0.25, 0.25, 0.2711], ["Ga", 0.0, 0.5, 0.2711], ["Ga", 0.25, 0.75, 0.2711], ["Ga", 0.5, 0.0, 0.2711], ["Ga", 0.75, 0.25, 0.2711], ["Ga", 0.5, 0.5, 0.2711], ["Ga", 0.75, 0.75, 0.2711], ["As", 0.125, 0.375, 0.2259], ["As", 0.375, 0.125, 0.2259], ["As", 0.125, 0.875, 0.2259], ["As", 0.375, 0.625, 0.2259], ["As", 0.625, 0.375, 0.2259], ["As", 0.875, 0.125, 0.2259], ["As", 0.625, 0.875, 0.2259], ["As", 0.875, 0.625, 0.2259], ["Ga", 0.0, 0.25, 0.1808], ["Ga", 0.25, 0.0, 0.1808], ["Ga", 0.0, 0.75, 0.1808], ["Ga", 0.25, 0.5, 0.1808], ["Ga", 0.5, 0.25, 0.1808], ["Ga", 0.75, 0.0, 0.1808], ["Ga", 0.5, 0.75, 0.1808], ["Ga", 0.75, 0.5, 0.1808], ["As", 0.125, 0.125, 0.1356], ["As", 0.375, 0.375, 0.1356], ["As", 0.125, 0.625, 0.1356], ["As", 0.375, 0.875, 0.1356], ["As", 0.625, 0.125, 0.1356], ["As", 0.875, 0.375, 0.1356], ["As", 0.625, 0.625, 0.1356], ["As", 0.875, 0.875, 0.1356], ["Ga", 0.999, 0.0035, 0.0916], ["Ga", 0.2519, 0.2457, 0.0909], ["Ga", 0.0047, 0.4974, 0.0903], ["Ga", 0.2572, 0.7433, 0.0903], ["Ga", 0.5036, 0.0008, 0.09], ["Ga", 0.7421, 0.2551, 0.0883], ["Ga", 0.5077, 0.4975, 0.0865], ["Ga", 0.7479, 0.7496, 0.0901], ["As", 0.1313, 0.3689, 0.0442], ["As", 0.3782, 0.1256, 0.0446], ["As", 0.1305, 0.8786, 0.0505], ["As", 0.3923, 0.6326, 0.0417], ["As", 0.6281, 0.3719, 0.0341], ["As", 0.8711, 0.1284, 0.0458], ["As", 0.6311, 0.8817, 0.0427], ["As", 0.8804, 0.6268, 0.0467], ["Ga", 0.9838, 0.2605, 0.0009], ["Ga", 0.2667, 0.9809, 0.0037], ["Ga", 0.9922, 0.7752, 0.0069], ["Ga", 0.2787, 0.4829, 0.0046], ["Ga", 0.4647, 0.2583, 0.9908], ["Ga", 0.7756, 0.9897, 0.997], ["Ga", 0.4979, 0.7907, 0.9914], ["Ga", 0.7834, 0.4973, 0.9954], ["O", 0.8774, 0.3762, 0.4788], ["O", 0.9388, 0.2578, 0.8498], ["Tb", 0.3483, 0.8196, 0.7499], ["O", 0.3744, 0.3123, 0.7117], ["Zr", 0.0954, 0.7903, 0.8425], ["Tb", 0.3104, 0.5449, 0.5354], ["O", 0.5126, 0.084, 0.5011], ["O", 0.4899, 0.89, 0.6228], ["O", 0.6208, 0.3001, 0.5803], ["O", 0.0607, 0.7265, 0.9575], ["O", 0.5901, 0.5092, 0.7365], ["O", 0.7346, 0.011, 0.8048], ["O", 0.8882, 0.4799, 0.8903], ["Zr", 0.4181, 0.4839, 0.7251], ["O", 0.3767, 0.5393, 0.66], ["O", 0.1616, 0.5681, 0.5871], ["Tb", 0.0535, 0.0089, 0.7527], ["O", 0.8087, 0.5675, 0.6922], ["O", 0.9562, 0.039, 0.6906], ["Tb", 0.6599, 0.6819, 0.7172], ["O", 0.2452, 0.9823, 0.7399], ["Tb", 0.3108, 0.0793, 0.8999], ["O", 0.3297, 0.0109, 0.5779], ["Tb", 0.9147, 0.4937, 0.8207], ["O", 0.3931, 0.0747, 0.6791], ["Zr", 0.3019, 0.9679, 0.6389], ["O", 0.5687, 0.7853, 0.9393], ["O", 0.8714, 0.8487, 0.4847], ["Zr", 0.9136, 0.3027, 0.9105], ["O", 0.5003, 0.42, 0.8793], ["O", 0.1271, 0.1082, 0.8749], ["O", 0.7503, 0.5911, 0.9488], ["O", 0.7524, 0.8413, 0.6699], ["O", 0.2314, 0.7615, 0.8028], ["O", 0.9746, 0.1718, 0.9498], ["O", 0.0868, 0.4101, 0.8048], ["O", 0.2853, 0.7974, 0.6571], ["O", 0.4418, 0.6559, 0.5787], ["O", 0.3222, 0.631, 0.7359], ["O", 0.0674, 0.3871, 0.6485], ["O", 0.669, 0.5488, 0.5762], ["O", 0.1062, 0.2137, 0.5899], ["O", 0.7366, 0.2845, 0.9119], ["Tb", 0.5014, 0.7915, 0.8704], ["Tb", 0.8132, 0.6439, 0.6227], ["O", 0.8931, 0.8827, 0.9791], ["O", 0.9137, 0.7947, 0.5874], ["Tb", 0.7971, 0.1037, 0.7173], ["O", 0.0178, 0.8302, 0.7212], ["O", 0.7293, 0.419, 0.829], ["Tb", 0.78, 0.239, 0.8082], ["O", 0.1294, 0.0039, 0.632], ["Zr", 0.2836, 0.1562, 0.7332], ["Tb", 0.0359, 0.327, 0.7386], ["Zr", 0.9547, 0.6714, 0.7289], ["O", 0.4402, 0.1523, 0.7722], ["Tb", 0.04, 0.6687, 0.5447], ["Zr", 0.7504, 0.398, 0.7086], ["O", 0.9147, 0.3995, 0.974], ["Tb", 0.0334, 0.9885, 0.9205], ["O", 0.6806, 0.0531, 0.5677], ["Tb", 0.6808, 0.4688, 0.8919], ["O", 0.7253, 0.9977, 0.9411], ["O", 0.0063, 0.0119, 0.5176], ["O", 0.1886, 0.8804, 0.8889], ["O", 0.7342, 0.6262, 0.4954], ["Tb", 0.8341, 0.9374, 0.5504], ["Tb", 0.5059, 0.9535, 0.5507], ["Zr", 0.6032, 0.9319, 0.6713], ["Tb", 0.1978, 0.5709, 0.7875], ["O", 0.0025, 0.6585, 0.798], ["O", 0.6507, 0.8253, 0.545], ["Tb", 0.5345, 0.2016, 0.7018], ["O", 0.3983, 0.8766, 0.4869], ["O", 0.9241, 0.1654, 0.7642], ["Tb", 0.7718, 0.4169, 0.5386], ["Tb", 0.6167, 0.1201, 0.9052], ["O", 0.3588, 0.4471, 0.7863], ["Tb", 0.7649, 0.7862, 0.927], ["O", 0.608, 0.0155, 0.7308], ["O", 0.6044, 0.6398, 0.6491], ["O", 0.9102, 0.5426, 0.5744], ["O", 0.8931, 0.0635, 0.6103], ["O", 0.5063, 0.8009, 0.7025], ["O", 0.6111, 0.357, 0.6689], ["Tb", 0.2477, 0.7379, 0.9325], ["Zr", 0.1328, 0.2634, 0.8446], ["O", 0.6028, 0.1809, 0.8366], ["Zr", 0.7412, 0.1809, 0.6038], ["O", 0.4647, 0.1644, 0.9423], ["O", 0.4781, 0.5842, 0.4967], ["Tb", 0.9765, 0.8826, 0.6512], ["O", 0.6565, 0.3082, 0.4968], ["O", 0.088, 0.537, 0.7275], ["O", 0.3796, 0.6518, 0.8931], ["O", 0.1709, 0.1983, 0.7809], ["O", 0.6646, 0.1047, 0.6583], ["O", 0.3529, 0.8582, 0.977], ["Zr", 0.4393, 0.7075, 0.6405], ["Tb", 0.8208, 0.842, 0.8184], ["Zr", 0.0209, 0.1762, 0.6446], ["O", 0.2195, 0.5489, 0.9551], ["O", 0.993, 0.6772, 0.66], ["O", 0.0802, 0.4957, 0.5105], ["O", 0.6834, 0.254, 0.7447], ["O", 0.6896, 0.7533, 0.8629], ["O", 0.134, 0.1907, 0.6975], ["Tb", 0.045, 0.3961, 0.5783], ["O", 0.8008, 0.728, 0.7607], ["Tb", 0.4829, 0.2683, 0.5232], ["O", 0.8634, 0.2678, 0.6805], ["Zr", 0.5574, 0.0267, 0.7978], ["O", 0.8691, 0.4103, 0.7586], ["Tb", 0.1682, 0.0838, 0.547], ["Zr", 0.5993, 0.6618, 0.5339], ["Tb", 0.0356, 0.5491, 0.9285], ["O", 0.3747, 0.3836, 0.9713], ["O", 0.3113, 0.2663, 0.8634], ["O", 0.2093, 0.7129, 0.5111], ["O", 0.1064, 0.3712, 0.8996], ["Tb", 0.529, 0.4511, 0.6136], ["O", 0.8681, 0.2973, 0.5822], ["O", 0.3827, 0.3816, 0.4737], ["Tb", 0.1534, 0.5572, 0.6584], ["O", 0.397, 0.3991, 0.5674], ["O", 0.9252, 0.8383, 0.8834], ["O", 0.1981, 0.0386, 0.9557], ["Tb", 0.4648, 0.3171, 0.8222], ["O", 0.2619, 0.1988, 0.5062], ["O", 0.1245, 0.6327, 0.875], ["O", 0.0024, 0.9127, 0.8083], ["O", 0.4802, 0.9946, 0.8713], ["Tb", 0.3264, 0.4536, 0.905], ["O", 0.4892, 0.8616, 0.7981]]}, "structure_after_r2scan": {"lattice_angstrom": [[11.336, 0.0, 0.0], [0.0, 11.336, 0.0], [0.0, 0.0, 31.358]], "sites_fractional": [["Ga", 0.9637, 0.9677, 0.461], ["Ga", 0.2699, 0.2583, 0.4516], ["Ga", 0.0031, 0.4596, 0.4607], ["Ga", 0.2713, 0.7757, 0.4631], ["Ga", 0.4751, 0.9842, 0.4523], ["Ga", 0.7561, 0.2872, 0.4484], ["Ga", 0.4692, 0.4917, 0.4441], ["Ga", 0.77, 0.7397, 0.4525], ["As", 0.1268, 0.3643, 0.408], ["As", 0.3767, 0.1223, 0.4046], ["As", 0.1244, 0.8804, 0.4149], ["As", 0.3574, 0.6367, 0.4058], ["As", 0.6225, 0.391, 0.4016], ["As", 0.8651, 0.121, 0.4133], ["As", 0.6247, 0.8663, 0.4114], ["As", 0.8965, 0.6149, 0.4099], ["Ga", 0.9947, 0.2412, 0.364], ["Ga", 0.2447, 0.9989, 0.3628], ["Ga", 0.0069, 0.7514, 0.3645], ["Ga", 0.2445, 0.4994, 0.3619], ["Ga", 0.5028, 0.2507, 0.3607], ["Ga", 0.7454, 0.9968, 0.3643], ["Ga", 0.4993, 0.7495, 0.3627], ["Ga", 0.7591, 0.51, 0.3611], ["As", 0.125, 0.125, 0.3163], ["As", 0.375, 0.375, 0.3163], ["As", 0.125, 0.625, 0.3163], ["As", 0.375, 0.875, 0.3163], ["As", 0.625, 0.125, 0.3163], ["As", 0.875, 0.375, 0.3163], ["As", 0.625, 0.625, 0.3163], ["As", 0.875, 0.875, 0.3163], ["Ga", 0.0, 0.0, 0.2711], ["Ga", 0.25, 0.25, 0.2711], ["Ga", 0.0, 0.5, 0.2711], ["Ga", 0.25, 0.75, 0.2711], ["Ga", 0.5, 0.0, 0.2711], ["Ga", 0.75, 0.25, 0.2711], ["Ga", 0.5, 0.5, 0.2711], ["Ga", 0.75, 0.75, 0.2711], ["As", 0.125, 0.375, 0.2259], ["As", 0.375, 0.125, 0.2259], ["As", 0.125, 0.875, 0.2259], ["As", 0.375, 0.625, 0.2259], ["As", 0.625, 0.375, 0.2259], ["As", 0.875, 0.125, 0.2259], ["As", 0.625, 0.875, 0.2259], ["As", 0.875, 0.625, 0.2259], ["Ga", 0.0, 0.25, 0.1808], ["Ga", 0.25, 0.0, 0.1808], ["Ga", 0.0, 0.75, 0.1808], ["Ga", 0.25, 0.5, 0.1808], ["Ga", 0.5, 0.25, 0.1808], ["Ga", 0.75, 0.0, 0.1808], ["Ga", 0.5, 0.75, 0.1808], ["Ga", 0.75, 0.5, 0.1808], ["As", 0.125, 0.125, 0.1356], ["As", 0.375, 0.375, 0.1356], ["As", 0.125, 0.625, 0.1356], ["As", 0.375, 0.875, 0.1356], ["As", 0.625, 0.125, 0.1356], ["As", 0.875, 0.375, 0.1356], ["As", 0.625, 0.625, 0.1356], ["As", 0.875, 0.875, 0.1356], ["Ga", 0.998, 0.0036, 0.0915], ["Ga", 0.2506, 0.2466, 0.0908], ["Ga", 0.0039, 0.4974, 0.0904], ["Ga", 0.2561, 0.7436, 0.0901], ["Ga", 0.5034, 0.0006, 0.0898], ["Ga", 0.7408, 0.2554, 0.088], ["Ga", 0.5064, 0.4977, 0.0861], ["Ga", 0.7474, 0.7496, 0.0898], ["As", 0.1265, 0.3672, 0.0438], ["As", 0.3748, 0.1233, 0.0445], ["As", 0.1274, 0.8766, 0.0499], ["As", 0.3879, 0.6314, 0.0406], ["As", 0.624, 0.3704, 0.0331], ["As", 0.868, 0.1261, 0.0456], ["As", 0.6285, 0.8796, 0.0419], ["As", 0.8793, 0.6257, 0.046], ["Ga", 0.9788, 0.2583, 0.0004], ["Ga", 0.2632, 0.9792, 0.0032], ["Ga", 0.9885, 0.7746, 0.0056], ["Ga", 0.2714, 0.4814, 0.0039], ["Ga", 0.4546, 0.2549, 0.9896], ["Ga", 0.7719, 0.9888, 0.996], ["Ga", 0.4924, 0.7874, 0.9909], ["Ga", 0.7815, 0.4952, 0.9952], ["O", 0.8746, 0.3721, 0.4776], ["O", 0.9282, 0.2483, 0.849], ["Tb", 0.3335, 0.8097, 0.7491], ["O", 0.3585, 0.3028, 0.7088], ["Zr", 0.082, 0.7872, 0.8434], ["Tb", 0.2978, 0.5352, 0.5332], ["O", 0.5062, 0.0762, 0.4995], ["O", 0.473, 0.8792, 0.6223], ["O", 0.6143, 0.2955, 0.5754], ["O", 0.0531, 0.7294, 0.9548], ["O", 0.5688, 0.4832, 0.729], ["O", 0.725, 0.0007, 0.7948], ["O", 0.8768, 0.471, 0.888], ["Zr", 0.3944, 0.472, 0.7238], ["O", 0.3682, 0.5303, 0.6587], ["O", 0.1532, 0.569, 0.5891], ["Tb", 0.042, 0.0037, 0.7517], ["O", 0.7923, 0.551, 0.6898], ["O", 0.9346, 0.0253, 0.6909], ["Tb", 0.6414, 0.661, 0.7152], ["O", 0.2334, 0.9724, 0.737], ["Tb", 0.3, 0.0723, 0.8987], ["O", 0.3102, 0.998, 0.577], ["Tb", 0.8983, 0.4895, 0.8189], ["O", 0.3731, 0.0677, 0.6757], ["Zr", 0.283, 0.9548, 0.6376], ["O", 0.5595, 0.7782, 0.9382], ["O", 0.8563, 0.8534, 0.4821], ["Zr", 0.9094, 0.2962, 0.9096], ["O", 0.4895, 0.4076, 0.8798], ["O", 0.115, 0.1026, 0.8745], ["O", 0.7523, 0.5888, 0.948], ["O", 0.7376, 0.8239, 0.6692], ["O", 0.2159, 0.7569, 0.8018], ["O", 0.9672, 0.1669, 0.9499], ["O", 0.07, 0.4022, 0.8033], ["O", 0.2664, 0.78, 0.6536], ["O", 0.4309, 0.6459, 0.5763], ["O", 0.2934, 0.6202, 0.7322], ["O", 0.0659, 0.3988, 0.655], ["O", 0.66, 0.5394, 0.5729], ["O", 0.0926, 0.2077, 0.5932], ["O", 0.7296, 0.2765, 0.9101], ["Tb", 0.491, 0.7849, 0.8692], ["Tb", 0.7974, 0.636, 0.6209], ["O", 0.8902, 0.8837, 0.9778], ["O", 0.8975, 0.7876, 0.5853], ["Tb", 0.7768, 0.0785, 0.7229], ["O", 0.001, 0.8215, 0.7217], ["O", 0.7093, 0.4153, 0.8279], ["Tb", 0.7695, 0.2354, 0.807], ["O", 0.1097, 0.9887, 0.6315], ["Zr", 0.2693, 0.1469, 0.7312], ["Tb", 0.0225, 0.3221, 0.7346], ["Zr", 0.9353, 0.664, 0.728], ["O", 0.4267, 0.1428, 0.7706], ["Tb", 0.0333, 0.6634, 0.5457], ["Zr", 0.7421, 0.3786, 0.7054], ["O", 0.9095, 0.3953, 0.9728], ["Tb", 0.0249, 0.9811, 0.9225], ["O", 0.6597, 0.0514, 0.571], ["Tb", 0.6712, 0.4591, 0.8932], ["O", 0.7193, 0.9937, 0.9399], ["O", 0.9926, 0.0112, 0.517], ["O", 0.1819, 0.8755, 0.8885], ["O", 0.721, 0.6272, 0.4916], ["Tb", 0.8165, 0.9359, 0.55], ["Tb", 0.4918, 0.9468, 0.5503], ["Zr", 0.5887, 0.9162, 0.6702], ["Tb", 0.1802, 0.5661, 0.7891], ["O", 0.9785, 0.6608, 0.7993], ["O", 0.6386, 0.82, 0.5444], ["Tb", 0.5205, 0.1877, 0.7], ["O", 0.3942, 0.8689, 0.4844], ["O", 0.9131, 0.1595, 0.7632], ["Tb", 0.7676, 0.4027, 0.5391], ["Tb", 0.6062, 0.1153, 0.9047], ["O", 0.345, 0.4429, 0.786], ["Tb", 0.7572, 0.7836, 0.9266], ["O", 0.5791, 0.0003, 0.7291], ["O", 0.5925, 0.6277, 0.6453], ["O", 0.901, 0.5343, 0.5734], ["O", 0.8754, 0.0528, 0.6099], ["O", 0.4897, 0.782, 0.7001], ["O", 0.6191, 0.3232, 0.6597], ["Tb", 0.243, 0.7335, 0.9332], ["Zr", 0.1207, 0.255, 0.8424], ["O", 0.5947, 0.1686, 0.8345], ["Zr", 0.7216, 0.181, 0.6081], ["O", 0.4517, 0.1605, 0.9409], ["O", 0.4676, 0.5771, 0.4951], ["Tb", 0.9553, 0.8708, 0.6504], ["O", 0.6538, 0.2999, 0.4934], ["O", 0.0666, 0.5373, 0.7299], ["O", 0.368, 0.6421, 0.8916], ["O", 0.159, 0.1902, 0.7794], ["O", 0.6561, 0.0849, 0.6605], ["O", 0.3498, 0.859, 0.9755], ["Zr", 0.4264, 0.6969, 0.6377], ["Tb", 0.813, 0.8305, 0.8156], ["Zr", 0.9983, 0.155, 0.6446], ["O", 0.2065, 0.5444, 0.9546], ["O", 0.9746, 0.671, 0.6597], ["O", 0.0808, 0.4895, 0.5117], ["O", 0.6694, 0.2403, 0.7428], ["O", 0.6808, 0.7547, 0.8618], ["O", 0.1166, 0.1745, 0.6966], ["Tb", 0.0393, 0.3955, 0.5865], ["O", 0.7799, 0.7131, 0.7591], ["Tb", 0.4805, 0.2615, 0.5203], ["O", 0.8588, 0.2553, 0.6803], ["Zr", 0.5426, 0.0172, 0.7966], ["O", 0.8507, 0.3973, 0.7576], ["Tb", 0.1536, 0.0841, 0.5466], ["Zr", 0.5896, 0.6552, 0.5317], ["Tb", 0.0217, 0.5484, 0.9275], ["O", 0.3654, 0.3806, 0.9706], ["O", 0.2997, 0.2599, 0.8607], ["O", 0.2003, 0.7084, 0.5094], ["O", 0.0949, 0.365, 0.898], ["Tb", 0.5199, 0.4425, 0.6116], ["O", 0.857, 0.2898, 0.5877], ["O", 0.378, 0.3747, 0.4709], ["Tb", 0.1503, 0.5726, 0.6625], ["O", 0.388, 0.3897, 0.5656], ["O", 0.9179, 0.8298, 0.8822], ["O", 0.1904, 0.035, 0.9557], ["Tb", 0.4575, 0.312, 0.8213], ["O", 0.2496, 0.1927, 0.5039], ["O", 0.1134, 0.6246, 0.8725], ["O", 0.9922, 0.9099, 0.8082], ["O", 0.4713, 0.9881, 0.869], ["Tb", 0.3122, 0.4447, 0.904], ["O", 0.4757, 0.8508, 0.7969]]}, "definitions": "The barrier for holes is the channel's valence edge less the insulator's, and that for electrons is the insulator's conduction edge less the channel's. By our own rule, the glass's valence edge passes over one filled level for every 20 anions, which in oxides usually puts it 0.2 to 0.7 eV under the highest, and with nitrogen can put it further. Its conduction edge passes over up to as many empty levels that are spread over fewer than ten atoms.", "run_times": ["r²SCAN and HSE06 on the channel's crystal in our DFT code (8 atoms): 46 s on 16 vCPUs (Intel Xeon).", "melt, quench and vibrations of the glass with PET-MAD, 6 runs (98 atoms): 1,712 to 2,643 s each on 4 vCPUs (AMD EPYC).", "r²SCAN relaxation of the glass in our DFT code, 6 runs (98 atoms): 150 to 511 s each on 16 vCPUs (AMD EPYC, Intel Xeon).", "levels of the glass in our DFT code, once with HSE06 and twice with dielectric-dependent PBE0, 6 runs (98 atoms): 192 to 451 s each on 16 vCPUs (AMD EPYC, Intel Xeon).", "melt and quench of the insulator on the channel with PET-MAD, 10 runs (222 atoms): 500 to 1,130 s each on 16 vCPUs (AMD EPYC, Intel Xeon).", "r²SCAN relaxation of the stack in our DFT code, 10 runs (222 atoms): 287 to 617 s each on 16 vCPUs (AMD EPYC, Intel Xeon)."]}